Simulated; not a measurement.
{"formula": "La4AsTeSe2", "space_group": "P2/m", "property": "plasma frequency and Fermi velocity", "method": {"name": "r²SCAN+rVV10", "program": "The DFT code and BoltzTraP2 26.3.1", "known_error": "In our tests on 28 metals, its plasma frequencies missed the measured ones by 13% in the median and were mostly too high, most of all in the magnets Fe and FeSn, at 1.7 and 2.6 times the measured."}, "notes": ["BoltzTraP2 interpolated the bands from 1744 irreducible k-points. The sums over the Fermi surface are at 300 K, without spin–orbit coupling. The plasma frequency is Drude's, unscreened. All electrons are taken to have one mean free path λ, which isn't calculated. Correlations that make electrons heavier are left out."], "values": {"plasma_frequency_eV": 3.47, "rms_fermi_velocity_1e5_m_per_s": 5.48, "resistivity_times_mean_free_path_1e-16_ohm_m2": 23.5, "lowest_plasma_frequency_eV": 3.05, "highest_plasma_frequency_eV": 3.7, "resistivity_times_mean_free_path_along_best_axis_1e-16_ohm_m2": 21.3, "resistivity_times_mean_free_path_along_worst_axis_1e-16_ohm_m2": 29.2}, "structure": {"cell": {"a": 7.554, "b": 4.372, "c": 7.663, "beta": 109.34}, "sites": [["La", "2m", 0.2615, 0, 0.77], ["La", "2n", 0.2497, 0.5, 0.235], ["As", "1a", 0, 0, 0], ["Te", "1f", 0, 0.5, 0.5], ["Se", "1e", 0.5, 0.5, 0], ["Se", "1g", 0.5, 0, 0.5]], "relaxed_in": "r²SCAN+rVV10", "starting_structure": "a calculated one from the Alexandria database"}, "ground_state": {"method": "r²SCAN+rVV10", "program": "dft", "energy_above_hull_meV_per_atom": 21, "magnetic_order": "none"}, "notes_on_the_results": {"notes": ["The plasma frequency is 3.70 eV along b, 3.65 at 8° from a and 3.05 at 8° from the normal to the ab plane, with a root mean square of 3.47. On their own k-mesh, these sums have 0.46 states per eV and atom at the Fermi level.", "The resistivity times λ is 21.3 × 10⁻¹⁶ Ω m² along b, 21.5 at 9° from a and 29.2 at 9° from the normal to the ab plane, with a harmonic mean of 23.5."]}, "run_times": {"this_property": ["r²SCAN+rVV10 single point with band energies, 7 runs (8 atoms, 200 k-points): from 12 s (bands at 100 k-points) to 50 s (bands at 1,744 k-points) on 16 vCPUs (AMD EPYC), summing to 2.8 min.", "BoltzTraP2, band interpolation and Boltzmann transport, 4 runs (8 atoms, 4 bands): from 5 s (100 irreducible k-points) to 17 s (1,744 irreducible k-points) on 4 vCPUs (AMD EPYC), summing to 34 s.", "Together these used 47 vCPU-minutes."]}}